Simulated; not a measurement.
{"formula": "Li2FeF4", "space_group": "P2_1/c", "property": "effective masses", "method": {"name": "r²SCAN+U without spin–orbit coupling or phonons, as the bare bands' conductivity masses, averaged over each edge's carriers at 300 K", "program": "The DFT code and BoltzTraP2 26.3.1"}, "notes": ["A carrier's mass is the harmonic mean over directions.", "The distance to the next band is the least at one k-point, among the states within 0.1 eV of the edge.", "The moments are held in their order, which a real crystal may have lost at 300 K. Another order, even of nearly the same energy, can halve or double a heavy mass.", "Values are capped at 50 mₑ. A heavier mass is only rough, and the interpolation's noise can make it far too light.", "These masses can depend strongly on the U, and with the same U two codes differed by a quarter in one of our tests. Real carriers in such a crystal may hop as small polarons, which are left out.", "Coordinates of k are in the reciprocal axes of the conventional cell.", "The remaining notes are on the crystal's structure and ground state.", "In our tests on five chlorides and bromides, the gap in r²SCAN with a U was up to 1.5 eV too narrow. We have tested no fluoride, whose gap may be several eV too narrow.", "r²SCAN+U can choose the wrong magnetic order, or give one to a crystal that really has none."], "caution": "Some of these results are doubtful; see the notes after them.", "values": {"electron_mass_mₑ": "over 50", "electron_masses_by_direction_mₑ": {"at 10° from c": "over 50", "at 10° from the normal to the bc plane": "over 50", "along b": "over 50"}, "electron_density_of_states_mass_mₑ": 19, "effective_density_of_conduction_states_at_300_K_per_cm3": 2e+21, "conduction_bottom_at": "Γ", "distance_to_the_next_conduction_band_of_its_spin_eV": 0.13, "hole_mass_mₑ": "over 50", "hole_masses_by_direction_mₑ": {"along b": 47, "along [101]": "over 50", "at 5° from [10−1]": "over 50"}, "hole_density_of_states_mass_mₑ": 28, "effective_density_of_valence_states_at_300_K_per_cm3": 3.7e+21, "valence_top_at": "zone-boundary point k = (0.5, 0, 0)", "distance_to_the_next_valence_band_of_its_spin_eV": 1.79}, "structure": {"cell": {"a": 5.829, "b": 5.205, "c": 5.296, "beta": 113.56}, "sites": [["Li", "4e", 0.3489, 0.0377, 0.6258], ["Fe", "2a", 0, 0, 0], ["F", "4e", 0.1304, 0.6558, 0.2362], ["F", "4e", 0.3489, 0.139, 0.2744]], "relaxed_in": "r²SCAN+U (U = 2.5 eV on Fe)", "starting_structure": "a calculated one from the Materials Project"}, "ground_state": {"method": "r²SCAN+U", "program": "dft", "energy_above_hull_meV_per_atom": 32, "magnetic_order": "antiferromagnetic"}, "notes_on_the_results": {"notes": ["Electrons, whose edge lies at Γ: 56 mₑ at 10° from c, 95 at 10° from the normal to the bc plane and 130 along b, with a harmonic mean of 83. Their density-of-states mass, with all bands and valleys, is 18.6 mₑ. At the edge's own wavevector, the next band of its spin lies 0.14 eV higher. Among the states within 0.1 eV of the edge, that vertical distance falls to about 0.13 eV.", "Holes, whose edge lies at the zone-boundary point k = (0.5, 0, 0): 47.0 mₑ along b, 61 along [101] and 480 at 5° from [10−1], with a harmonic mean of 76. Their density-of-states mass, with all bands and valleys, is 27.8 mₑ. At the edge's own wavevector, the next band of its spin lies 1.95 eV lower. Among the states within 0.1 eV of the edge, that vertical distance falls to about 1.79 eV.", "The remaining notes are on the crystal's structure and ground state.", "The crystal's relaxation began in space group P2_1 with 14 atoms in the primitive cell, and ended within 0.03 Å of the higher symmetry of space group P2_1/c."], "on_the_method": {"known_error": "We have no test on magnets or on bands as narrow as its electrons' and holes', whose masses depend strongly on the functional and the U, and whose real carriers often hop as small polarons."}}, "run_times": {"this_property": ["r²SCAN+U single point with band energies, 4 runs (14 atoms, 252 k-points, spin-polarised): from 25 s to 70 s (both of those: bands at 320 k-points) on 16 vCPUs, summing to 3.0 min.", "BoltzTraP2, band interpolation and Boltzmann transport (14 atoms, 8 bands, 183 irreducible k-points): 4 s on 4 vCPUs (AMD EPYC).", "Together these used 47 vCPU-minutes."]}}